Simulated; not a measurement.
{"formula": "Mg2Pd4CuSb", "space_group": "R-3m", "property": "electric field gradients and quadrupole couplings", "method": {"name": "r²SCAN", "program": "our DFT code", "known_error": "In our tests on 74 crystals, 83 quadrupole couplings of various elements lay typically 10% from the measured ones, and within 25% four times in five, though small ones can be far off."}, "notes": ["The gradients are for atoms at rest. Vzz is the tensor's principal value of largest size. A coupling is the size of eQVzz/h, for the isotope's tabulated quadrupole moment Q (Stone, IAEA, INDC(NDS)-0833, 2021). A site's number counts its element's sites in the structure's order.", "Spin–orbit coupling is left out, which can move the gradients at and beside Sb. In our tests it moved some heavy elements' by next to nothing, and Bi's in Bi₂Se₃ by over half."], "caution": "Some of these results are doubtful; see the notes after them.", "values": {"sites": {"Mg": {"Vzz_1e21_V_per_m2": 0.41, "asymmetry": 0.0, "isotope": "25Mg", "quadrupole_coupling_size_MHz": 1.96, "highest_NQR_line_MHz": 0.589}, "Pd1": {"Vzz_1e21_V_per_m2": -1.24, "asymmetry": 0.0, "isotope": "105Pd", "quadrupole_coupling_size_MHz": 19.8, "highest_NQR_line_MHz": 5.95}, "Pd2": {"Vzz_1e21_V_per_m2": 0.81, "asymmetry": 0.0, "isotope": "105Pd", "quadrupole_coupling_size_MHz": 13.0, "highest_NQR_line_MHz": 3.89}, "Cu": {"Vzz_1e21_V_per_m2": -0.73, "asymmetry": 0.0, "Vzz_axis": "along c (towards a neighbouring Pd)", "isotope": "63Cu", "quadrupole_coupling_size_MHz": 3.9, "highest_NQR_line_MHz": 1.95}, "Sb": {"Vzz_1e21_V_per_m2": null}}}, "structure": {"cell": {"a": 4.436, "c": 22.037}, "sites": [["Mg", "6c", 0, 0, 0.2557], ["Pd", "6c", 0, 0, 0.1213], ["Pd", "6c", 0, 0, 0.374], ["Cu", "3a", 0, 0, 0], ["Sb", "3b", 0, 0, 0.5]], "relaxed_in": "r²SCAN", "starting_structure": "a calculated one from the Alexandria database"}, "ground_state": {"method": "r²SCAN", "program": "our DFT code", "energy_above_hull_meV_per_atom": 46, "magnetic_order": "none"}, "notes_on_the_results": {"notes": ["In 10²¹ V/m², Vzz comes out as −0.25 (asymmetry 0.00) at Sb. That isn't given as a value, since it changes much with the k-points.", "By Löwdin's projections, Cu's d orbitals hold 9.82 electrons, and dxy + dx²−y² − (dxz + dyz)/2 − dz² is −0.01, with z along the axis of Vzz. These counts move charge from anions to cations, so they compare only between sites with like neighbours, and to about 0.03 electron. A positive imbalance makes Vzz more positive, but uneven p orbitals, which aren't counted, often outweigh it.", "The gradient at Pd1 and Pd2 is what is left of large parts that cancel. In our repeats of gradients over 0.3 × 10²¹ V/m² that passed our other checks, our DFT code's and VASP's sizes differed by over a quarter at 3 of 36 sites of Pd and 12 of 55 of Pt.", "At Mg, Pd1 and Pd2, a coarser mesh of k-points may change the gradient by up to a quarter, or by 0.04 × 10²¹ V/m² where it is small."]}, "run_times": {"this_property": ["Our DFT code, r²SCAN single point with electric field gradients (8 atoms, 4,000 k-points): 19 s on 16 vCPUs (AMD EPYC).", "Our DFT code, r²SCAN single point with electric field gradients (8 atoms, 1,372 k-points): 28 s on 4 vCPUs (AMD EPYC).", "Our DFT code, r²SCAN single point (8 atoms, 864 k-points): 29 s on 4 vCPUs (AMD EPYC).", "Together these used 8.9 vCPU-minutes."]}}